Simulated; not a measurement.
{"material": "amorphous SiO₂/largely crystalline HfO₂ with an oxide layer of 50% Al and 50% Y", "family": "dipole layers between amorphous silica and largely crystalline hafnia", "design": {"dopant": "Y", "codopant": "Al", "share": 50}, "added_cations_1e14_per_cm2": {"Al": 3.63, "Y": 3.63}, "method": "Learned potentials made this structure. NEP89 quenched the two films, and PET-MAD relaxed them, and then, with every mass set to 25 u, melted the middle of the stack at 5000 K, held it at 3200 K for 4.5 ps, cooled it to 1400 K in 9 ps and then to 100 K, and relaxed it. r²SCAN at 500 eV (PAW, Γ point, dipole correction) then relaxed it for up to 12 steps, towards 0.12 eV/Å. Atoms tagged 0 stayed where the potentials put them, and those tagged 2 moved as one body. The undoped stacks' and crystalline oxides' values were calculated beforehand in the DFT code, with the same PAW files. A threshold shift is the vacuum step of a blank, which is the same stack with a layer of HfO₂, less this stack's.", "check_against_measurements": "This method missed its check: for six elements, differences between mean shifts were 0.32 V off, where 0.25 was allowed and predicting no change gives 0.44. That supports a large change's direction, and not its size. The other quantities are unchecked. Measured with Al alone, in other stacks: +40 mV for each 10¹⁴/cm² (Suarez-Segovia et al., IEEE Electron Device Letters), and +0.12 V for 0.56 nm of its oxide (Zheng et al., IEEE Transactions on Electron Devices, 2022). Measured with Y alone, in other stacks: −0.14 V for 0.1 nm of its oxide, and −0.22 V for 0.7 nm (Zheng et al., IEEE Transactions on Electron Devices, 2022).", "limits": "There is no silicon channel, gate metal or fixed charge, and the layer was put at the interface by hand. The potentials have no explicit long-range electrostatics. PET-MAD's energies favour large dipoles more than r²SCAN's do, so it probably exaggerates differences between layers. The slab's free faces can set its gap. The melt's height is fixed by an assumed volume for each oxide, which the added thickness mostly repeats.", "note": "This is one small glass. Its step scatters from glass to glass by 0.6 to 1.2 V, depending on the layer, so only the mean of many is a prediction. A state's shares are as the DFT code divides it among the atoms, and another division would give other shares.", "zero_of_the_shifts": "The blank only adds HfO₂ to HfO₂, which should shift nothing, yet its vacuum step lies 0.26 ± 0.05 V from that of the stack with no layer, for an unknown cause. So the zero of these shifts is unsure by about that much, and those from the blank were mostly more negative than the measured ones. This layer's mean shift is negative from the blank and positive from the stack with no layer, so the calculation doesn't show which way it moves a threshold.", "threshold_shift_of_all_cells_V": {"mean": -0.181, "standard_error": 0.07, "cells": 128, "mean_from_the_stack_with_no_layer": 0.084}, "r2SCAN": {"vacuum_step_hafnia_less_silica_eV": -0.37, "slab_gap_eV": 4.11, "highest_filled_state_shares": {"O": 0.96, "Si": 0.0, "Hf": 0.04, "Y": 0.0, "Al": 0.0}, "lowest_empty_state_shares": {"O": 0.39, "Si": 0.0, "Hf": 0.58, "Y": 0.02, "Al": 0.0}, "threshold_shift_V": -1.252, "largest_force_left_eV_per_angstrom": 0.104, "dopants": {"Al": {"effective_coordination_number": 4.1, "oxygen_bond_angstrom": 1.792, "share_of_its_oxygens_on_Si": 0.36, "share_of_its_oxygens_on_Hf": 0.57}, "Y": {"effective_coordination_number": 4.75, "oxygen_bond_angstrom": 2.235, "share_of_its_oxygens_on_Si": 0.53, "share_of_its_oxygens_on_Hf": 0.47}}, "Si_O_Si_bridges": 42, "oxygens_on_one_Si": 12, "O_O_bonds": 0}, "structure_from_the_learned_potentials": {"cell_angstrom": [10.5, 10.5, 29.0], "elements": "O Si O Si O O O Si Si Si Si O O O O O O O Si O O O O O O O O Si Si O O O Si Si Si Si O O O O O Si O Si Si O O Si O O O Si Si Si O O Si O O O O O O O O O O Si Si O O Si O O O O Hf O Hf O Hf O O O O O O O Hf O O O O Hf O Hf Hf Hf Hf Hf O O O O O O O O Hf Hf O O O O O O O O Hf Hf O O Hf O Hf O O Hf O Hf O Hf O O Hf O Hf O Hf Hf O Hf O O Y O Al Al Al O O Y O Y O Y O O O O O O Al O", "tags": "11100011011101111000110011011101001011001111000111100000000100000100000112211211111112122112122122112222121111211122211212222222211211212212112211111111111111111111", "positions_angstrom": [[8.077, 9.122, 11.558], [2.636, 5.956, 14.816], [6.078, 2.511, 9.653], [8.991, 2.382, 6.484], [5.299, 9.043, 7.383], [9.316, 6.219, 5.398], [2.7, 9.541, 12.753], [8.655, 2.133, 11.864], [4.609, 7.704, 7.966], [0.872, 5.421, 10.286], [5.109, 2.446, 10.973], [1.703, 1.266, 13.274], [9.418, 9.768, 7.745], [0.003, 9.98, 12.38], [7.313, 5.337, 10.158], [4.003, 6.793, 11.934], [4.118, 5.379, 9.685], [3.86, 3.095, 8.271], [1.38, 1.75, 6.843], [6.755, 5.609, 5.39], [4.345, 6.178, 14.677], [4.438, 7.865, 9.596], [10.026, 8.776, 5.397], [5.055, 3.831, 6.132], [7.71, 3.484, 12.097], [8.292, 1.437, 10.404], [8.08, 2.36, 7.838], [3.552, 6.722, 10.444], [0.354, 6.3, 13.021], [9.977, 7.46, 12.356], [10.437, 7.407, 7.596], [5.283, 3.944, 11.553], [5.292, 5.45, 6.064], [2.692, 6.386, 6.415], [2.74, 1.071, 9.58], [8.342, 5.941, 9.024], [3.573, 2.102, 10.566], [9.894, 5.647, 9.642], [0.071, 2.704, 6.756], [8.96, 0.892, 5.779], [1.769, 4.193, 9.688], [1.574, 0.028, 12.192], [9.945, 5.462, 14.092], [9.641, 8.841, 11.553], [9.948, 10.167, 6.247], [8.339, 5.241, 7.583], [8.464, 3.611, 5.565], [7.353, 1.677, 9.111], [5.605, 1.308, 12.06], [1.924, 6.714, 10.205], [2.033, 1.25, 16.489], [4.161, 2.634, 6.749], [5.199, 0.071, 7.898], [8.218, 5.172, 5.964], [0.951, 0.298, 6.245], [2.693, 2.35, 6.077], [10.4, 7.28, 5.965], [2.547, 5.174, 7.508], [3.906, 0.121, 8.876], [10.234, 8.727, 10.032], [8.208, 7.57, 8.864], [5.4, 6.366, 7.431], [3.919, 6.022, 5.381], [6.625, 0.3, 8.606], [1.715, 1.569, 8.406], [1.782, 0.295, 10.606], [4.995, 1.237, 6.772], [9.597, 8.398, 8.595], [3.162, 4.442, 8.836], [3.12, 7.67, 7.309], [1.366, 6.71, 5.563], [6.741, 4.722, 11.609], [5.372, 2.807, 20.009], [1.875, 9.75, 23.615], [1.876, 6.252, 23.619], [0.93, 9.5, 15.633], [9.573, 4.683, 19.327], [1.873, 2.75, 23.616], [6.416, 1.802, 14.108], [0.027, 3.942, 17.686], [5.607, 10.032, 16.597], [0.333, 6.159, 19.984], [0.276, 2.505, 19.896], [5.772, 6.237, 19.998], [3.601, 9.546, 16.693], [4.28, 4.503, 21.606], [5.759, 3.532, 14.592], [9.53, 4.508, 21.604], [3.026, 8.001, 23.191], [5.112, 0.503, 14.854], [5.081, 9.771, 19.976], [9.533, 8.0, 21.606], [3.389, 6.371, 19.093], [3.022, 1.001, 23.188], [6.801, 1.003, 21.802], [10.14, 8.062, 19.436], [0.44, 9.75, 22.086], [5.691, 6.252, 22.09], [4.693, 7.771, 19.429], [9.37, 1.016, 19.494], [9.526, 1.007, 21.603], [1.555, 4.503, 21.801], [9.566, 9.754, 23.554], [9.564, 2.755, 23.555], [7.636, 9.483, 16.1], [9.568, 6.252, 23.561], [10.076, 2.248, 15.219], [5.501, 0.925, 17.87], [4.33, 1.136, 19.456], [7.811, 7.891, 17.312], [6.805, 4.504, 21.8], [8.699, 6.382, 18.636], [1.06, 8.559, 18.009], [8.163, 1.15, 13.132], [4.276, 1.002, 21.605], [7.127, 6.252, 23.618], [4.317, 9.753, 23.563], [7.594, 1.559, 15.751], [1.46, 2.36, 18.047], [8.272, 1.003, 23.187], [2.431, 0.573, 18.868], [4.317, 6.25, 23.559], [8.276, 8.001, 23.19], [1.56, 8.002, 21.8], [3.022, 4.5, 23.19], [7.124, 2.754, 23.617], [6.807, 8.001, 21.801], [5.687, 2.753, 22.089], [7.126, 9.751, 23.616], [8.879, 2.77, 16.78], [3.079, 3.178, 18.8], [5.688, 9.751, 22.09], [5.328, 4.74, 17.519], [8.598, 9.141, 18.719], [0.437, 2.753, 22.086], [9.682, 7.261, 16.236], [8.274, 4.503, 23.189], [1.551, 1.002, 21.799], [5.93, 5.093, 15.747], [0.439, 6.253, 22.09], [8.396, 2.826, 18.852], [4.426, 4.624, 19.308], [4.282, 8.008, 21.608], [4.314, 2.752, 23.558], [9.405, 0.182, 15.002], [10.163, 2.524, 11.956], [2.004, 10.084, 17.397], [5.177, 6.884, 13.195], [0.858, 7.855, 16.363], [10.08, 1.11, 17.656], [2.122, 6.699, 16.142], [6.032, 9.545, 11.635], [0.137, 9.916, 20.056], [0.772, 3.221, 13.668], [0.691, 5.144, 11.9], [2.897, 10.477, 14.708], [6.557, 5.861, 12.728], [1.75, 6.789, 13.659], [5.642, 8.538, 13.311], [2.318, 4.403, 14.653], [5.853, 8.199, 17.742], [8.094, 4.442, 16.028], [8.859, 5.923, 15.39], [7.224, 6.676, 15.634]]}, "structure_after_r2SCAN": {"cell_angstrom": [10.5, 10.5, 29.0], "elements": "O Si O Si O O O Si Si Si Si O O O O O O O Si O O O O O O O O Si Si O O O Si Si Si Si O O O O O Si O Si Si O O Si O O O Si Si Si O O Si O O O O O O O O O O Si Si O O Si O O O O Hf O Hf O Hf O O O O O O O Hf O O O O Hf O Hf Hf Hf Hf Hf O O O O O O O O Hf Hf O O O O O O O O Hf Hf O O Hf O Hf O O Hf O Hf O Hf O O Hf O Hf O Hf Hf O Hf O O Y O Al Al Al O O Y O Y O Y O O O O O O Al O", "tags": "11100011011101111000110011011101001011001111000111100000000100000100000112211211111112122112122122112222121111211122211212222222211211212212112211111111111111111111", "positions_angstrom": [[8.158, 9.125, 11.508], [2.788, 5.984, 14.716], [6.079, 2.537, 9.595], [8.991, 2.382, 6.484], [5.299, 9.043, 7.383], [9.316, 6.219, 5.398], [2.821, 9.545, 12.61], [8.769, 2.171, 11.766], [4.609, 7.704, 7.966], [0.897, 5.442, 10.231], [5.133, 2.468, 10.931], [1.797, 1.278, 13.124], [9.418, 9.768, 7.745], [0.083, 9.967, 12.357], [7.317, 5.318, 10.131], [4.024, 6.745, 11.9], [4.138, 5.371, 9.662], [3.86, 3.095, 8.271], [1.38, 1.75, 6.843], [6.755, 5.609, 5.39], [4.472, 6.233, 14.574], [4.459, 7.861, 9.584], [10.026, 8.776, 5.397], [5.055, 3.831, 6.132], [7.746, 3.47, 12.072], [8.321, 1.449, 10.347], [8.08, 2.36, 7.838], [3.572, 6.718, 10.416], [0.478, 6.336, 12.973], [10.047, 7.462, 12.326], [10.437, 7.407, 7.596], [5.313, 3.957, 11.523], [5.292, 5.45, 6.064], [2.692, 6.386, 6.415], [2.75, 1.08, 9.564], [8.342, 5.941, 9.024], [3.588, 2.109, 10.553], [9.901, 5.658, 9.632], [0.071, 2.704, 6.756], [8.96, 0.892, 5.779], [1.766, 4.186, 9.658], [1.646, 0.002, 12.114], [10.104, 5.444, 14.008], [9.711, 8.838, 11.531], [9.948, 10.167, 6.247], [8.339, 5.241, 7.583], [8.464, 3.611, 5.565], [7.35, 1.684, 9.092], [5.686, 1.343, 11.976], [1.953, 6.729, 10.118], [2.284, 1.37, 16.194], [4.161, 2.634, 6.749], [5.199, 0.071, 7.898], [8.218, 5.172, 5.964], [0.951, 0.298, 6.245], [2.693, 2.35, 6.077], [10.4, 7.28, 5.965], [2.547, 5.174, 7.508], [3.906, 0.121, 8.876], [10.287, 8.708, 10.006], [8.208, 7.57, 8.864], [5.4, 6.366, 7.431], [3.919, 6.022, 5.381], [6.625, 0.3, 8.606], [1.715, 1.569, 8.406], [1.777, 0.269, 10.53], [4.995, 1.237, 6.772], [9.597, 8.398, 8.595], [3.162, 4.442, 8.836], [3.12, 7.67, 7.309], [1.366, 6.71, 5.563], [6.774, 4.715, 11.588], [5.646, 2.975, 19.724], [2.189, 9.922, 23.328], [2.19, 6.424, 23.333], [1.208, 9.58, 15.42], [9.869, 4.835, 19.058], [2.187, 2.921, 23.329], [6.649, 1.92, 13.987], [0.27, 4.074, 17.389], [5.86, 10.143, 16.377], [0.608, 6.314, 19.693], [0.601, 2.655, 19.6], [6.038, 6.42, 19.71], [3.852, 9.649, 16.466], [4.594, 4.674, 21.319], [5.885, 3.6, 14.462], [9.843, 4.68, 21.318], [3.34, 8.173, 22.904], [5.368, 0.562, 14.619], [5.381, 9.954, 19.686], [9.847, 8.172, 21.319], [3.618, 6.528, 18.916], [3.336, 1.172, 22.901], [7.114, 1.175, 21.516], [10.416, 8.222, 19.181], [0.754, 9.922, 21.799], [6.004, 6.424, 21.803], [4.924, 7.935, 19.178], [9.686, 1.174, 19.241], [9.84, 1.178, 21.316], [1.869, 4.674, 21.514], [9.88, 9.926, 23.267], [9.878, 2.926, 23.269], [7.896, 9.587, 15.855], [9.882, 6.424, 23.275], [10.228, 2.364, 14.977], [5.716, 1.094, 17.571], [4.592, 1.311, 19.179], [8.047, 8.01, 17.098], [7.118, 4.675, 21.513], [8.945, 6.482, 18.361], [1.334, 8.7, 17.772], [8.342, 1.168, 13.008], [4.59, 1.173, 21.319], [7.441, 6.423, 23.332], [4.631, 9.925, 23.277], [7.783, 1.661, 15.618], [1.742, 2.517, 17.738], [8.585, 1.174, 22.901], [2.694, 0.735, 18.58], [4.631, 6.421, 23.272], [8.59, 8.173, 22.903], [1.874, 8.173, 21.513], [3.336, 4.671, 22.903], [7.438, 2.926, 23.33], [7.121, 8.172, 21.515], [6.0, 2.925, 21.803], [7.44, 9.922, 23.329], [9.09, 2.881, 16.57], [3.34, 3.342, 18.505], [6.002, 9.923, 21.804], [5.554, 4.906, 17.308], [8.863, 9.266, 18.457], [0.751, 2.924, 21.8], [9.914, 7.39, 16.007], [8.588, 4.674, 22.902], [1.865, 1.173, 21.512], [6.147, 5.197, 15.545], [0.753, 6.425, 21.803], [8.688, 2.945, 18.643], [4.657, 4.786, 19.086], [4.596, 8.179, 21.322], [4.628, 2.923, 23.271], [9.678, 0.24, 14.899], [10.258, 2.629, 11.758], [2.254, 10.213, 17.149], [5.246, 6.922, 13.098], [1.104, 7.945, 16.157], [10.324, 1.213, 17.362], [2.298, 6.696, 16.062], [6.147, 9.638, 11.592], [0.43, 10.066, 19.777], [0.948, 3.273, 13.473], [0.817, 5.194, 11.844], [3.167, 10.587, 14.498], [6.621, 5.874, 12.685], [1.858, 6.857, 13.607], [5.681, 8.573, 13.206], [2.483, 4.439, 14.492], [6.103, 8.341, 17.499], [8.25, 4.543, 15.869], [9.049, 6.013, 15.268], [7.437, 6.794, 15.43]]}, "run_times": ["melt and quench of 2 cells with the learned potential PET-MAD, 64 runs (164 atoms): 1,967 to 5,320 s each on 4 vCPUs (AMD EPYC, Intel Xeon).", "r²SCAN relaxation, 128 runs (164 atoms): 101 to 835 s each on 16 vCPUs (AMD EPYC, Intel Xeon).", "HSE06 single point, 4 runs (164 atoms): 487 to 615 s each on 16 vCPUs (AMD EPYC)."]}